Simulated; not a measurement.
{"formula": "Sr3AsN", "space_group": "Pnma", "property": "orbital make-up of the electronic states", "method": {"name": "r²SCAN+rVV10, with Löwdin's projections of the states", "program": "our DFT code", "known_error": "In our tests on 61 crystals, our DFT code and VASP agreed within 0.05 eV on a centre and 1 point on a share nine times in ten, but another choice of orbitals often changes a share by 10 to 60% of itself, and typically moves a centre by 0.1 eV, or by 0.3 for an early metal's d and 0.7 for a metal's p."}, "notes": ["Our DFT code projects the states on free atoms' orbitals, made orthogonal by Löwdin's method, and our own script averages over energy, so counts and shares are approximate.", "A shell's centre is the mean energy of the middle 80% of its filled states, over all its element's atoms, and its marks are the means around their 10% and 90% points. Its count includes its share of the bonds, so a formally empty shell has one too.", "What a shell has below the lowest energy that is counted, as in the 2s bands of N, O and F, is left out, so its count can be short.", "Energies are from the valence-band top, and states are counted down to −12 eV, or −17 for As 4s. A shell may have gaps between its marks, so its centre is a mean and needn't be a level. Weight in a distant band can pull a mark far out, and the centre too.", "The shares of the highest filled and the lowest empty state are means over any states that are degenerate with them. Those within 0.3 eV can differ, since a flatter band nearby can outweigh that state.", "The rest of the states lies in shells that aren't named, such as most elements' outer s, or in no orbital, as between the atoms. Most metals' empty p shells aren't projected on, so their neighbours' counts and shares take in part of that weight.", "The empty d shell of Sr is projected on for the shares, and not for the counts.", "The d shell of Sr is wide enough to take in part of the neighbours' states, so its weight in the filled states can be too high.", "The remaining notes are on the crystal's structure and ground state.", "The gap in r²SCAN+rVV10 is typically 20 to 30% too narrow, by our tests."], "values": {"filled_shells": {"As 4s": {"electrons_per_atom": 1.8, "centre_eV": -9.67, "lower_mark_eV": -9.8, "upper_mark_eV": -9.6}, "As 4p": {"electrons_per_atom": 4.9, "centre_eV": -1.63, "lower_mark_eV": -2.4, "upper_mark_eV": -1.1}, "N 2p": {"electrons_per_atom": 4.9, "centre_eV": -0.95, "lower_mark_eV": -1.9, "upper_mark_eV": -0.3}}, "shares_within_0.3_eV_of_the_valence_band_top_percent": {"N 2p": 78, "Sr 4d": 12, "As 4p": 4, "the rest": 6}, "shares_within_0.3_eV_of_the_conduction_band_bottom_percent": {"Sr 4d": 84, "As 4s": 2, "As 4p": 2, "N 2p": 1, "the rest": 11}, "shares_of_the_highest_filled_state_percent": {"N 2p": 84, "Sr 4d": 5, "As 4p": 4, "the rest": 7}, "shares_of_the_lowest_empty_state_percent": {"Sr 4d": 92, "the rest": 8}}, "structure": {"cell": {"a": 7.204, "b": 10.139, "c": 7.126}, "sites": [["Sr", "4c", 0.0159, 0.25, 0.0636], ["Sr", "8d", 0.21, 0.0336, 0.7096], ["As", "4c", 0.4642, 0.25, 0.9929], ["N", "4a", 0, 0, 0]], "relaxed_in": "r²SCAN+rVV10", "starting_structure": "a calculated one from the Open Quantum Materials Database"}, "ground_state": {"method": "r²SCAN+rVV10", "program": "our DFT code", "energy_above_hull_meV_per_atom": 0, "magnetic_order": "none"}, "notes_on_the_results": {"notes": ["The remaining notes are on the crystal's structure and ground state.", "An estimate puts this formula's other structure higher. It rests on a stored DFT result in VASP's r²SCAN+rVV10, shifted by a fit to the scale of our DFT code's r²SCAN+rVV10. Only the shift depends on a structure that a learned potential relaxed."]}, "run_times": {"this_property": ["Our DFT code, r²SCAN+rVV10 single point with density of states, 2 runs (20 atoms, 48 k-points, 384-point k-mesh for the density of states): 50 to 56 s each on 16 vCPUs (AMD EPYC).", "Of these, the runs added for the analysis of the shells (methods run: r²SCAN+rVV10) used 15 vCPU-minutes.", "Of these, the runs added for the analysis of the band edges (methods run: r²SCAN+rVV10) used 13 vCPU-minutes.", "A calculation may also rest on runs that weren't added for it."]}}